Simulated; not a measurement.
{"formula": "Sr2Ca2P2O", "space_group": "I4/mmm", "property": "surface energy and band edges", "of": {"face": "(1 0 3)", "termination": "half a plane of Sr2Ca, with P at 1.36 Å beneath it as cut"}, "method": {"name": "r²SCAN on a slab, with HSE06 for the band edges that are marked so", "program": "dft", "known_error": "In our tests on ten faces, ionisation energies were on average 0.4 eV off in HSE06 and 0.8 in r²SCAN, and up to 1.1 and 1.7 too low (MgO), and seven faces' affinities 0.3 and 0.4 eV off on average, and up to 0.9 and 1.2; the surface energy is untested."}, "notes": ["The band edges are the crystal's own, and leave out the face's states in the gap.", "The cut leaves half of one plane on each side, and a face that ends in a whole plane can have very different values.", "The cut breaks 10.5 Sr–P (3.12 to 3.29 Å), 8.4 Ca–P (3.08 Å), 2.1 Ca–O (2.28 Å) and 2.1 Sr–O (2.71 Å) bonds per nm², for the two new faces together.", "The slab is bare and stoichiometric. A learned potential (PET-OMat) chose its cut and starting positions, from which r²SCAN relaxed it, with its middle held. A reconstruction may have been missed.", "The remaining notes are on the crystal's structure and ground state.", "The gap in r²SCAN is typically 20 to 30% too narrow, by our tests."], "caution": "Some of these results are doubtful; see the notes after them.", "values": {"surface_energy_J_per_m2": 1.01, "ionisation_energy_eV": 1.99, "electron_affinity_eV": 0.48, "ionisation_energy_hse06_eV": 2.17, "electron_affinity_hse06_eV": 0.29, "gap_at_face_eV": 0.63, "empty_surface_states_below_conduction_bottom_eV": 0.88, "tensile_surface_stress_averaged_over_directions_N_per_m": 0.1, "outer_atoms_move_out_from_slab_middle_A": {"Sr": -0.49, "Ca": -0.38}}, "structure": {"cell": {"a": 4.56, "c": 15.808}, "sites": [["Sr", "4e", 0, 0, 0.1716], ["Ca", "4c", 0, 0.5, 0], ["P", "4e", 0, 0, 0.369], ["O", "2a", 0, 0, 0]], "relaxed_in": "r²SCAN", "starting_structure": "a calculated one, made by putting other elements into a structure from the Materials Project or the Crystallography Open Database and relaxing it with the learned potential PET-OMat", "slab": {"atoms": 84, "thickness_A": 20.7, "surface_cell": {"a": 4.56, "b": 20.91, "gamma": 90.0}}}, "ground_state": {"method": "r²SCAN", "program": "dft", "energy_above_hull_meV_per_atom": 0, "magnetic_order": "none"}, "notes_on_the_results": {"notes": ["The lowest of the face's empty states lies only 1.36 eV under the vacuum level, and so may reach well outside the face.", "Another cut of this face gives 1.01 J/m²."]}, "run_times": {"this_property": ["The learned potential PET-OMat, first guess at the structure, which DFT may not use (7 atoms): 6 s on 4 vCPUs (AMD EPYC).", "The learned potential PET-OMat, screening and relaxations of candidate slabs, 3 runs (at most 128 atoms): from 45 s (1 face) to 2.1 min (13 faces) on 16 vCPUs, summing to 3.7 min.", "r²SCAN relaxation in a fixed cell (14 atoms, 16 k-points, cell with vacuum, 5 steps): 11 s on 4 vCPUs (AMD EPYC).", "r²SCAN relaxation in a fixed cell, 9 runs (cell with vacuum): from 8 s (21 atoms, 16 k-points, 2 steps) to 1.7 min (84 atoms, 9 k-points, 6 steps) on 16 vCPUs (AMD EPYC), summing to 7.1 min.", "r²SCAN single point, 9 runs: from 6 s (7 atoms, 100 k-points) to 29 s (28 atoms, 9 k-points, cell with vacuum) on 4 vCPUs (AMD EPYC), summing to 2.4 min.", "r²SCAN single point, 12 runs (cell with vacuum): from 14 s (56 atoms, 3 k-points) to 84 s (84 atoms, 14 k-points) on 16 vCPUs (AMD EPYC), summing to 7.9 min.", "r²SCAN single point with band energies, 5 runs (cell with vacuum): from 12 s (21 atoms, 25 k-points, bands at 17 k-points) to 2.2 min (84 atoms, 14 k-points, bands at 13 k-points) on 16 vCPUs (AMD EPYC), summing to 8.2 min.", "r²SCAN single point with band energies (7 atoms, 75 k-points, bands at 1 k-point): 4 s on 4 vCPUs (AMD EPYC).", "HSE06 single point with band energies (7 atoms, 75 k-points, bands at 1 k-point): 16 s on 16 vCPUs (AMD EPYC).", "HSE06 single point, 5 runs (cell with vacuum): from 9 s (14 atoms, 9 k-points) to 2.4 min (56 atoms, 4 k-points) on 16 vCPUs (AMD EPYC), summing to 6.5 min.", "Together these used 9.1 vCPU-hours.", "These runs were for 5 cuts of its faces together."]}}